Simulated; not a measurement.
{"formula": "CaTaAsO6", "space_group": "P-31c", "property": "electric field gradients and quadrupole couplings", "method": {"name": "r²SCAN", "program": "dft", "known_error": "In our tests on 74 crystals, 83 quadrupole couplings of various elements lay typically 10% from the measured ones, and within 25% four times in five, though small ones can be far off."}, "notes": ["The gradients are for atoms at rest. Vzz is the tensor's principal value of largest size. A coupling is the size of eQVzz/h, for the isotope's tabulated quadrupole moment Q (Stone, IAEA, INDC(NDS)-0833, 2021).", "Spin–orbit coupling is left out, which can move the gradients at and beside Ta. In our tests it moved some heavy elements' by next to nothing, and Bi's in Bi₂Se₃ by over half.", "The remaining notes are on the crystal's structure and ground state.", "In a wide-gap oxide of Ti, V, Nb, Ta, Mo or W, the gap in r²SCAN is typically 0 to 15% below the measured edge of absorption, by our tests."], "structure": {"cell": {"a": 5.094, "c": 9.964}, "sites": [["Ca", "2b", 0, 0, 0], ["Ta", "2c", "1/3", "2/3", 0.25], ["As", "2d", "2/3", "1/3", 0.25], ["O", "12i", 0.0217, 0.3859, 0.6452]], "relaxed_in": "r²SCAN", "starting_structure": "a calculated one from the Alexandria database"}, "values": {"sites": {"Ca": {"Vzz_1e21_V_per_m2": -0.83, "asymmetry": 0.0, "isotope": "43Ca", "quadrupole_coupling_size_MHz": 0.817, "highest_NQR_line_MHz": 0.175}, "Ta": {"Vzz_1e21_V_per_m2": 21.2, "asymmetry": 0.0, "isotope": "181Ta", "quadrupole_coupling_size_MHz": 1622, "highest_NQR_line_MHz": 348}, "As": {"Vzz_1e21_V_per_m2": -0.46, "asymmetry": 0.0, "Vzz_axis": "along c", "isotope": "75As", "quadrupole_coupling_size_MHz": 3.45, "highest_NQR_line_MHz": 1.72}, "O": {"Vzz_1e21_V_per_m2": 8.55, "asymmetry": 0.3, "isotope": "17O", "quadrupole_coupling_size_MHz": 5.29, "highest_NQR_line_MHz": 1.56}}}, "ground_state": {"method": "r²SCAN", "program": "dft", "energy_above_hull_meV_per_atom": 76, "magnetic_order": "none"}, "notes_on_the_results": {"notes": ["By Löwdin's projections, As's p orbital along the axis of Vzz holds 0.65 electrons, and the two across it 0.66 each on average. These counts move charge from anions to cations, so they compare only between sites with like neighbours, and to about 0.03 electron. In our tests an imbalance of under 0.2 electron followed the gradient poorly."]}, "run_times": {"this_property": ["r²SCAN single point with electric field gradients (18 atoms, 256 k-points): 15 s on 4 vCPUs (AMD EPYC).", "r²SCAN single point (18 atoms, 256 k-points): 23 s on 4 vCPUs (AMD EPYC).", "Together these used 2.5 vCPU-minutes."]}}